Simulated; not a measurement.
{"series": "The ions of CuHX, in the gas", "what_changes": "the ligand X", "about": "These values are gathered from the members' own records, and the series may have further members that aren't given here. A pair of members is compared in the methods that have both. The methods disagree on it if two put it in opposite orders, each by more than any stated margin, and it's otherwise too close to tell if one is within that margin. Signs are counted likewise. A percentage is null where the mean size is within the margin. Agreement between methods doesn't show that they're right.", "quantities": [{"quantity": "the vertical ionisation energy, in eV", "methods_and_checks": ["Single points in PySCF, in a triple-zeta basis with diffuse functions (quadruple zeta for CCSD(T)), on ωB97X-D3(BJ) structures, with a shared spin–orbit shift and, unless the value is vertical, zero-point energy. A member may never have been made. The check that follows covers only the members that are marked as within it. On 24 measured vertical ionisation energies of transition metals' compounds (d⁰ and d¹⁰ halides and oxides, metallocenes and two carbonyls), ωB97M-V is off by a mean of 0.22 eV (2.3%), which passes the limit of 5% that was set beforehand, as do its trends."], "members": [{"member": "CuH2 (X = H)", "note": "In ωB97M-V, CuH2⁺ at the neutral's structure is a mixture of spins (⟨S²⟩ is 0.30, against 0.00 for a pure singlet), and no energy is corrected for that.", "ωB97M-V": 9.87, "PBE0-D3(BJ)": 9.85, "r²SCAN-D4": 9.83, "B2GP-PLYP-D3(BJ)": 9.25, "CCSD(T)": 9.54}, {"member": "CuHF (X = F)", "ωB97M-V": 12.13, "PBE0-D3(BJ)": 11.98, "r²SCAN-D4": 11.73, "B2GP-PLYP-D3(BJ)": 11.77, "CCSD(T)": 12.31}, {"member": "CuHCl (X = Cl)", "ωB97M-V": 10.87, "PBE0-D3(BJ)": 10.78, "r²SCAN-D4": 10.66, "B2GP-PLYP-D3(BJ)": 11.03, "CCSD(T)": 10.86}, {"member": "CuH(acac) (X = acac, acetylacetonato)", "ωB97M-V": 8.8, "PBE0-D3(BJ)": 8.77, "r²SCAN-D4": 8.67, "B2GP-PLYP-D3(BJ)": 8.91}, {"member": "CuH(hfac) (X = hfac, hexafluoroacetylacetonato)", "ωB97M-V": 10.05, "PBE0-D3(BJ)": 10.04, "r²SCAN-D4": 9.9, "B2GP-PLYP-D3(BJ)": 10.26}, {"member": "CuH(dmap) (X = dmap, 1-dimethylamino-2-propoxo)", "ωB97M-V": 8.41, "PBE0-D3(BJ)": 8.21, "r²SCAN-D4": 7.99, "B2GP-PLYP-D3(BJ)": 8.59}], "agreement": {"margin": 0.05, "all methods": {"on_each_member's_sign": {"agree": 6, "disagree": 0}, "on_each_pair's_order": {"agree": 15, "disagree": 0}}, "PBE0-D3(BJ) against ωB97M-V": {"on_each_member's_sign": {"agree": 6, "disagree": 0}, "on_each_pair's_order": {"agree": 15, "disagree": 0}, "mean_difference": -0.0833, "mean_absolute_difference_as_percent_of_the_mean_size": 0.8, "mean_absolute_difference_in_changes_between_members_as_percent_of_their_mean_size": 5.6}, "r²SCAN-D4 against ωB97M-V": {"on_each_member's_sign": {"agree": 6, "disagree": 0}, "on_each_pair's_order": {"agree": 15, "disagree": 0}, "mean_difference": -0.225, "mean_absolute_difference_as_percent_of_the_mean_size": 2.2, "mean_absolute_difference_in_changes_between_members_as_percent_of_their_mean_size": 11.1}, "B2GP-PLYP-D3(BJ) against ωB97M-V": {"on_each_member's_sign": {"agree": 6, "disagree": 0}, "on_each_pair's_order": {"agree": 15, "disagree": 0}, "mean_difference": -0.0533, "mean_absolute_difference_as_percent_of_the_mean_size": 2.7, "mean_absolute_difference_in_changes_between_members_as_percent_of_their_mean_size": 23.3}, "CCSD(T) against ωB97M-V": {"on_each_member's_sign": {"agree": 3, "disagree": 0}, "on_each_pair's_order": {"agree": 3, "disagree": 0}, "mean_difference": -0.0533, "mean_absolute_difference_as_percent_of_the_mean_size": 1.6, "mean_absolute_difference_in_changes_between_members_as_percent_of_their_mean_size": 22.6}}}, {"quantity": "the adiabatic ionisation energy, in eV", "methods_and_checks": ["Single points in PySCF, in a triple-zeta basis with diffuse functions (quadruple zeta for CCSD(T)), on ωB97X-D3(BJ) structures, with a shared spin–orbit shift and, unless the value is vertical, zero-point energy. A member may never have been made. Each ion has the lowest form that any start reached. Other isomers weren't searched for, and may lie lower. The check that follows covers only the members that are marked as within it. On 23 measured adiabatic ionisation energies of transition metals' compounds (small oxides, carbonyls, Cp compounds and three monofluorides), ωB97M-V is off by a mean of 0.22 eV (2.9%), which passes the limit of 5% that was set beforehand, as do its trends."], "members": [{"member": "CuH2 (X = H)", "note": "CuH2⁺ has 1 new H–H contact at a bonding distance (0.78 Å). So this value isn't comparable with an intact ion's. The double hybrid lies 0.69 eV outside the other functionals' range for this value. Either side may be wrong, as where one determinant describes a species badly.", "ωB97M-V": 6.65, "PBE0-D3(BJ)": 6.82, "r²SCAN-D4": 7.33, "B2GP-PLYP-D3(BJ)": 5.95, "CCSD(T)": 6.52}, {"member": "CuHF (X = F)", "note": "CuHF⁺ has 1 stretched or broken Cu–H bond (2.83 Å) and 1 new F–H contact at a bonding distance (0.93 Å). So this value isn't comparable with an intact ion's.", "ωB97M-V": 7.1, "PBE0-D3(BJ)": 7.26, "r²SCAN-D4": 7.77, "B2GP-PLYP-D3(BJ)": 6.61, "CCSD(T)": 7.0}, {"member": "CuHCl (X = Cl)", "note": "CuHCl⁺ has 1 stretched or broken Cu–H bond (2.81 Å) and 1 new Cl–H contact at a bonding distance (1.29 Å). So this value isn't comparable with an intact ion's.", "ωB97M-V": 7.28, "PBE0-D3(BJ)": 7.4, "r²SCAN-D4": 7.78, "B2GP-PLYP-D3(BJ)": 6.74, "CCSD(T)": 7.21}, {"member": "CuH(acac) (X = acac, acetylacetonato)", "note": "CuH(acac)⁺ has 1 stretched or broken Cu–H bond (2.80 Å) and 1 new O–H contact at a bonding distance (0.97 Å). So this value isn't comparable with an intact ion's.", "ωB97M-V": 6.3, "PBE0-D3(BJ)": 6.47, "r²SCAN-D4": 6.99, "B2GP-PLYP-D3(BJ)": 5.76}, {"member": "CuH(hfac) (X = hfac, hexafluoroacetylacetonato)", "note": "CuH(hfac)⁺ has 1 stretched or broken Cu–H bond (2.84 Å) and 1 new O–H contact at a bonding distance (0.97 Å). So this value isn't comparable with an intact ion's.", "ωB97M-V": 7.16, "PBE0-D3(BJ)": 7.33, "r²SCAN-D4": 7.85, "B2GP-PLYP-D3(BJ)": 6.65}, {"member": "CuH(dmap) (X = dmap, 1-dimethylamino-2-propoxo)", "note": "CuH(dmap)⁺ has 1 stretched or broken Cu–H bond (2.82 Å) and 1 new O–H contact at a bonding distance (0.97 Å). So this value isn't comparable with an intact ion's.", "ωB97M-V": 5.18, "PBE0-D3(BJ)": 5.31, "r²SCAN-D4": 5.8, "B2GP-PLYP-D3(BJ)": 4.61}], "agreement": {"margin": 0.05, "all methods": {"on_each_member's_sign": {"agree": 6, "disagree": 0}, "on_each_pair's_order": {"agree": 12, "disagree": 1, "too_close_to_tell": 2}}, "PBE0-D3(BJ) against ωB97M-V": {"on_each_member's_sign": {"agree": 6, "disagree": 0}, "on_each_pair's_order": {"agree": 15, "disagree": 0}, "mean_difference": 0.153, "mean_absolute_difference_as_percent_of_the_mean_size": 2.3, "mean_absolute_difference_in_changes_between_members_as_percent_of_their_mean_size": 2.8}, "r²SCAN-D4 against ωB97M-V": {"on_each_member's_sign": {"agree": 6, "disagree": 0}, "on_each_pair's_order": {"agree": 13, "disagree": 1, "too_close_to_tell": 1}, "mean_difference": 0.642, "mean_absolute_difference_as_percent_of_the_mean_size": 9.7, "mean_absolute_difference_in_changes_between_members_as_percent_of_their_mean_size": 8.6}, "B2GP-PLYP-D3(BJ) against ωB97M-V": {"on_each_member's_sign": {"agree": 6, "disagree": 0}, "on_each_pair's_order": {"agree": 14, "disagree": 0, "too_close_to_tell": 1}, "mean_difference": -0.558, "mean_absolute_difference_as_percent_of_the_mean_size": 8.4, "mean_absolute_difference_in_changes_between_members_as_percent_of_their_mean_size": 9.1}, "CCSD(T) against ωB97M-V": {"on_each_member's_sign": {"agree": 3, "disagree": 0}, "on_each_pair's_order": {"agree": 3, "disagree": 0}, "mean_difference": -0.1, "mean_absolute_difference_as_percent_of_the_mean_size": 1.4, "mean_absolute_difference_in_changes_between_members_as_percent_of_their_mean_size": 9.5}}}, {"quantity": "the adiabatic electron affinity, in eV", "methods_and_checks": ["Single points in PySCF, in a triple-zeta basis with diffuse functions (quadruple zeta for CCSD(T)), on ωB97X-D3(BJ) structures, with a shared spin–orbit shift and, unless the value is vertical, zero-point energy. A member may never have been made. Each ion has the lowest form that any start reached. Other isomers weren't searched for, and may lie lower. The check that follows covers only the members that are marked as within it. On 36 measured adiabatic electron affinities of transition metals' compounds (mostly oxides and carbonyls, with only two halides), ωB97M-V is off by a mean of 0.20 eV (9.8%), which passes the limit of 12% that was set beforehand, as do its trends."], "members": [{"member": "CuH2 (X = H)", "note": "The double hybrid lies 0.67 eV outside the other functionals' range for this value. Either side may be wrong, as where one determinant describes a species badly.", "ωB97M-V": 2.49, "PBE0-D3(BJ)": 2.37, "r²SCAN-D4": 2.33, "B2GP-PLYP-D3(BJ)": 3.16, "CCSD(T)": 2.59}, {"member": "CuHF (X = F)", "ωB97M-V": 2.96, "PBE0-D3(BJ)": 2.86, "r²SCAN-D4": 2.99, "B2GP-PLYP-D3(BJ)": 3.56, "CCSD(T)": 3.08}, {"member": "CuHCl (X = Cl)", "note": "The double hybrid lies 0.63 eV outside the other functionals' range for this value. Either side may be wrong, as where one determinant describes a species badly.", "ωB97M-V": 3.42, "PBE0-D3(BJ)": 3.33, "r²SCAN-D4": 3.42, "B2GP-PLYP-D3(BJ)": 4.05, "CCSD(T)": 3.57}, {"member": "CuH(acac) (X = acac, acetylacetonato)", "note": "The double hybrid lies 0.60 eV outside the other functionals' range for this value. Either side may be wrong, as where one determinant describes a species badly.", "ωB97M-V": 1.95, "PBE0-D3(BJ)": 1.79, "r²SCAN-D4": 1.74, "B2GP-PLYP-D3(BJ)": 2.55}, {"member": "CuH(hfac) (X = hfac, hexafluoroacetylacetonato)", "note": "The double hybrid lies 0.63 eV outside the other functionals' range for this value. Either side may be wrong, as where one determinant describes a species badly.", "ωB97M-V": 2.91, "PBE0-D3(BJ)": 2.77, "r²SCAN-D4": 2.74, "B2GP-PLYP-D3(BJ)": 3.54}, {"member": "CuH(dmap) (X = dmap, 1-dimethylamino-2-propoxo)", "ωB97M-V": 1.74, "PBE0-D3(BJ)": 1.6, "r²SCAN-D4": 1.56, "B2GP-PLYP-D3(BJ)": 2.32}], "agreement": {"margin": 0.05, "all methods": {"on_each_member's_sign": {"agree": 6, "disagree": 0}, "on_each_pair's_order": {"agree": 14, "disagree": 0, "too_close_to_tell": 1}}, "PBE0-D3(BJ) against ωB97M-V": {"on_each_member's_sign": {"agree": 6, "disagree": 0}, "on_each_pair's_order": {"agree": 14, "disagree": 0, "too_close_to_tell": 1}, "mean_difference": -0.125, "mean_absolute_difference_as_percent_of_the_mean_size": 4.8, "mean_absolute_difference_in_changes_between_members_as_percent_of_their_mean_size": 4.1}, "r²SCAN-D4 against ωB97M-V": {"on_each_member's_sign": {"agree": 6, "disagree": 0}, "on_each_pair's_order": {"agree": 14, "disagree": 0, "too_close_to_tell": 1}, "mean_difference": -0.115, "mean_absolute_difference_as_percent_of_the_mean_size": 4.8, "mean_absolute_difference_in_changes_between_members_as_percent_of_their_mean_size": 14.8}, "B2GP-PLYP-D3(BJ) against ωB97M-V": {"on_each_member's_sign": {"agree": 6, "disagree": 0}, "on_each_pair's_order": {"agree": 14, "disagree": 0, "too_close_to_tell": 1}, "mean_difference": 0.618, "mean_absolute_difference_as_percent_of_the_mean_size": 24.0, "mean_absolute_difference_in_changes_between_members_as_percent_of_their_mean_size": 4.8}, "CCSD(T) against ωB97M-V": {"on_each_member's_sign": {"agree": 3, "disagree": 0}, "on_each_pair's_order": {"agree": 3, "disagree": 0}, "mean_difference": 0.123, "mean_absolute_difference_as_percent_of_the_mean_size": 4.2, "mean_absolute_difference_in_changes_between_members_as_percent_of_their_mean_size": 5.4}}}, {"quantity": "the peak of the total cross section for ionisation by electrons, in Å²", "methods_and_checks": ["The binary-encounter-Bethe (BEB) model, on PySCF's Hartree–Fock orbitals with its threshold moved to DFT's ionisation energy, or on G₀W₀'s levels from ωB97X-D3(BJ). Both have core potentials beyond Ne. On 1 measured peak cross section of a transition metal's compound, BEB on Hartree–Fock's levels is off by 0.30 Å² (2.0%), but that is too few to judge."], "members": [{"member": "CuH2 (X = H)", "BEB on Hartree–Fock's levels": 4.01, "BEB on G₀W₀'s levels": 4.37}, {"member": "CuHF (X = F)", "BEB on Hartree–Fock's levels": 4.67, "BEB on G₀W₀'s levels": 5.03}, {"member": "CuHCl (X = Cl)", "BEB on Hartree–Fock's levels": 6.94, "BEB on G₀W₀'s levels": 7.22}, {"member": "CuH(acac) (X = acac, acetylacetonato)", "BEB on Hartree–Fock's levels": 16.0, "BEB on G₀W₀'s levels": 18.4}, {"member": "CuH(hfac) (X = hfac, hexafluoroacetylacetonato)", "BEB on Hartree–Fock's levels": 17.3, "BEB on G₀W₀'s levels": 21.1}, {"member": "CuH(dmap) (X = dmap, 1-dimethylamino-2-propoxo)", "BEB on Hartree–Fock's levels": 18.7, "BEB on G₀W₀'s levels": 21.1}], "agreement": {"BEB on G₀W₀'s levels against BEB on Hartree–Fock's levels": {"on_each_member's_sign": {"agree": 6, "disagree": 0}, "on_each_pair's_order": {"agree": 14, "disagree": 0, "too_close_to_tell": 1}, "mean_difference": 1.6, "mean_absolute_difference_as_percent_of_the_mean_size": 14.2, "mean_absolute_difference_in_changes_between_members_as_percent_of_their_mean_size": 21.4}}}, {"quantity": "the mean static electronic polarisability, in Å³", "methods_and_checks": ["ωB97M-V without its VV10 term, in PySCF, with all electrons in x2c-TZVPPall and diffuse functions. The polarisability is the electronic part alone, from the dipole in small static fields. The check that follows covers only the members that are marked as within it. On 16 measured polarisabilities (of hydrides, halides, three metallocenes and OsO4), ωB97M-V is off by a mean of 0.31 Å³ (3.6%), which passes the limit of 6% that was set beforehand, as do its trends."], "members": [{"member": "CuH2 (X = H)", "ωB97M-V": 5.31}, {"member": "CuHF (X = F)", "ωB97M-V": 3.99}, {"member": "CuHCl (X = Cl)", "ωB97M-V": 6.58}, {"member": "CuH(acac) (X = acac, acetylacetonato)", "ωB97M-V": 15.1}, {"member": "CuH(hfac) (X = hfac, hexafluoroacetylacetonato)", "ωB97M-V": 15.3}, {"member": "CuH(dmap) (X = dmap, 1-dimethylamino-2-propoxo)", "ωB97M-V": 15.6}]}]}